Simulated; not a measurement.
{"formula": "CaMnP4O12", "space_group": "C2/c", "property": "refractive index and optical absorption", "method": {"name": "r²SCAN+U by independent particles, moved to HSE06's gap, without excitons, local fields, phonons or spin–orbit coupling", "program": "dft", "known_error": "We have no test on magnets, and in our tests on 54 other crystals with direct gaps over 1.2 eV, it missed the refractive index measured below the gap by 3% on average."}, "notes": ["In a magnet one shift for all transitions is crude, and those within an ion's own shell, which colour many such crystals, are missing.", "The onsets share the error of HSE06's gap. We have no test on such salts of divalent manganese, and in our tests on ten ionic halides without moments, to which it gave 4 to 6 eV, HSE06 was 1.1 to 2.6 eV narrower than the measured band gap.", "The remaining notes are on the crystal's structure and ground state.", "In our tests on oxides of divalent Mn or Ni, the gap in r²SCAN with a U was mostly too narrow, by up to 1.8 eV.", "r²SCAN+U can choose the wrong magnetic order, or give one to a crystal that really has none."], "caution": "Some of these results are doubtful; see the notes after them.", "structure": {"cell": {"a": 12.406, "b": 8.751, "c": 10.178, "beta": 119.22}, "sites": [["Ca", "4e", 0, 0.5453, 0.25], ["Mn", "4c", 0.25, 0.25, 0], ["P", "8f", 0.0041, 0.2224, 0.4726], ["P", "8f", 0.1902, 0.0034, 0.6933], ["O", "8f", 0.0393, 0.3596, 0.4189], ["O", "8f", 0.051, 0.2436, 0.9253], ["O", "8f", 0.0878, 0.1211, 0.1702], ["O", "8f", 0.1217, 0.1129, 0.5504], ["O", "8f", 0.2109, 0.4248, 0.8269], ["O", "8f", 0.2271, 0.0851, 0.8355]], "relaxed_in": "r²SCAN+U (U = 1.7 eV on Mn)", "starting_structure": "a calculated one from the Materials Project"}, "values": {"refractive_index_at_long_wavelengths": 1.58, "electronic_permittivity": 2.49, "refractive_index_at_589_nm": 1.59, "refractive_index_at_589_nm_by_polarisation": {"at 45° from a": 1.58, "along b": 1.59, "at 15° from c": 1.6}, "birefringence_at_long_wavelengths": 0.022, "birefringence_at_589_nm": 0.023, "abbe_number": 75, "onset_of_direct_absorption_at_1_per_μm_eV": 6.46, "onset_above_band_gap_eV": 0.46, "onset_of_direct_absorption_at_10_per_μm_eV": 8.38, "direct_absorption_at_589_nm_per_μm": 0, "efficiency_of_an_ideal_solar_cell_0.5_μm_thick_by_direct_absorption_percent": 0.0}, "ground_state": {"method": "r²SCAN+U", "program": "dft", "energy_above_hull_meV_per_atom": 1, "magnetic_order": "antiferromagnetic"}, "notes_on_the_results": {"notes": ["Every transition is moved up by 1.06 eV, which makes the least direct gap 6.02 eV, as in HSE06. That is also its band gap, to within 0.02 eV.", "The transition across r²SCAN+U's least direct gap, at Γ, is forbidden or nearly so: its Kane energy 2|p|²/m is under 0.01 eV. The first transition at that point whose mean Kane energy is 1 eV or more lies 2.68 eV higher.", "Direct absorption that is under 1 per μm, but can still matter in a thick piece, begins at the least direct gap of 6.02 eV.", "Some polarisation reaches 1 per μm at 6.44 eV, but from 6.95 to 7.23 eV none does, and only at 7.50 eV do they all. The first polarisation lies along c and the last nearly perpendicular to the bc plane, 87° apart. In between, the strongest absorption falls back to 0.29 per μm, at 6.66 eV.", "Up to 13 eV, the mean ε₂, smoothed, has a peak of 3.3 at 11.3 eV.", "A weaker band lies below the main absorption, and the onset at 1 per μm may be either's."]}, "run_times": {"this_property": ["HSE06 single point with band energies (36 atoms, 16 k-points, bands at 5 k-points, spin-polarised): 90 s on 16 vCPUs (AMD EPYC).", "r²SCAN+U single point with independent-particle optics, 2 runs (36 atoms, 84 k-points, spin-polarised): 1.9 min (1 k-point for the optics, 87 empty bands) and 37 min (125 empty bands) on 16 vCPUs (AMD EPYC).", "Together these used 11 vCPU-hours."]}}